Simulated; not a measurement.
{"film": "amorphous In–Ga–Zn oxide (In:Ga:Zn = 10:1:1)", "defect": "a proton", "series": "Protons in whole cells of amorphous In–Ga–Zn oxides, from film to film", "method": "Plane-wave PAW DFT in our DFT code, at the one k-point (¼, ¼, ¼) and at the film's own fixed lattice. r²SCAN found the structures, with the middle of a smooth cutoff at 330 eV in the searches and then at 540 eV. HSE06, DD-PBE0 and HISS are single points at those structures, at 510 eV. DD-PBE0 has 1/ε∞ = 0.25 of exact exchange, by the film's calculated ε∞, and HISS is a double range-separated hybrid. An even number of electrons was relaxed without spin, and then tested for a lower magnetic state in r²SCAN, but not in the hybrids. \"HSE06, relaxed\" has each structure converged again in HSE06. The search alone was at the k-point (½, ½, ½). A site is named by the metals about its O in the perfect film. The proton was relaxed from three starts on every O, and from more on the lower ones, with no anneal of the film. The hydride was relaxed in holes throughout the cell, and again about the lowest. A minimum or a hop wasn't kept if its atoms that move over 0.5 Å are 20 or more, and form a chain across the cell, and so join their own images. A glass can relax for good when it's disturbed. So at low or limiting minima the defect was undone and the film relaxed, and any gain of over 0.05 eV was added back there, and at each minimum that is nearer to that film than to the first. That test can miss a gain, so a low site may still owe some of its depth to one. It can also find a gain that a form hadn't taken, which puts that form too high. At −1, H was also searched throughout the cell as a hydroxyl beside two electrons that metals trap, mostly by drawing two metals together as the O between them made way. That search was at (¼, ¼, ¼), and passed over any form whose undoing left the glass itself lower. Each such form has its own correction for images. It had no hops, so how fast it arises is unknown. The table's energies are r²SCAN single points at 540 eV on the search's structures. An O's lowest minimum may also be one that the search for hops came upon, and the low sites were searched hardest. The cell's lowest were relaxed again at 540 eV. A linear fit of ours, of the hybrids' energies to interatomic distances, then picked any further minima of charge +1 that a hybrid might put under the lowest, and up to three of those were converged too. One was passed over if it lay in another relaxed film, or if its own or a neighbour's undoing showed a gain in r²SCAN, or by that fit one of over half its depth in a hybrid. No value is the fit's. A formation energy has the Fermi level at the same method's conduction edge, with the atoms at rest, counts O from ½O₂ and H from ½H₂, and has Kumagai and Oba's correction for a charge's images, as the mean over the cell's converged structures at that charge. The level is the Fermi level at which the lowest forms that were found at the two charges tie, wherever they lie in the cell. It's counted from that edge, so one in the gap is negative. Lengths, charges and harmonic wavenumbers are r²SCAN's. In, Ga and Zn count as bonded to O within 2.65, 2.35 and 2.5 Å, and to H within 2.45, 2.2 and 2.25. A bond to O is broken or made if it passes that by 0.15 Å on both sides.", "film's_making": "The film is modelled by 7 cubic, periodic and stoichiometric cells of 177 atoms, with no surface and no hydrogen of their own. A learned potential cooled each from a melt, at 30 K/ps from 1,900 to 700 K, at no pressure. Most compositions were cooled more slowly, but those like this one then tend to crystallise. 1 more of this film's cells was dropped for beginning to crystallise. r²SCAN relaxed the cells to zero pressure, though a cube keeps a shear stress of about 1 GPa, and aged them: it put a vacancy (neutral, and +2) or a proton at each O, or a hydride beside each metal atom, relaxed, undid that and relaxed again, and kept any form that was over 0.04 eV lower with no O–O or metal–metal bond. A wider search can still find lower ones. A sputtered or ALD film isn't made so, and its structure may differ.", "known_errors": "In six cells of different compositions, r²SCAN's search for the proton went on with more starts at every O and about 70% more hops, which lowered the lowest site in one, by 0.06 eV. An anneal by a learned potential, of 32 ps at up to 900 K, then led to a deeper site in two, by 0.12 and 0.18 eV (9 and 15% of the long-range barrier), or in all six, by up to 0.5, if changes that span the cell count. None of those cells was of lowered density. Some of a site's depth in a hybrid may be a gain of the film's that r²SCAN lacks. The remaining tests were of defects at single sites in such films. Forms in five compositions were relaxed again in cells eight times as large, in r²SCAN at the lower cutoff and with no new search. Some bare vacancies then gave their electrons to the band, and fell by 0.4 to 1.5 eV (30% of r²SCAN's gap or more), so the small cell can hold forms that a film wouldn't. They were all three neutral ones whose filled level lay within 0.3 eV of the conduction edge, three of 13 from there to 0.7, and seven of nine at +1 within 0.6, but none of 13 deeper forms. With electrons kept at the defect, 39 levels moved by 0.05 eV (root mean square; 4% of that gap), and 81 formation energies by 0.06, but 20 others, in which more than five atoms move over 0.5 Å, by 0.18 (15%). At the same structures, 16 r²SCAN levels differed in VASP by 0.04 eV, and 40 formation energies by 0.07 (root mean squares; 3 and 5% of the gap). From each method's conduction edge, 29 levels lay on average 0.57 eV higher in r²SCAN than in the RPA with G₀W₀'s edge, and 0.40 higher in HSE06 (19 and 14% of G₀W₀'s gap). DD-PBE0's and HISS's differed from the RPA's by 2 and 5% of it (root mean squares), though their gaps are 17% wider. Those tests were made before the hydroxyl was searched at −1. With about twice the starts its energy stayed within 0.05 eV at 17 of 24 sites, fell at six, by up to 0.3 eV (about 25% of r²SCAN's gap), and rose at one, by 0.4. A site then also starts from the whole cell's other minima, which lowered about one in eight, by a median of 0.3 eV and up to 1.2. Others may be missed by as much. In cells eight times as large, 20 forms with two electrons trapped beside one H were relaxed again too. Five of the nine whose filled level lay over r²SCAN's conduction edge or within 0.3 eV of it gave them to the band, but none of 11 deeper ones. With their electrons kept, their levels moved by 0.05 eV (root mean square; 3% of r²SCAN's gap). With the hydroxyl, 13 r²SCAN levels differed in VASP by 0.02 eV (2% of the gap), and 11 lay on average 0.57 eV over the RPA's, HSE06's 0.36 over, DD-PBE0's 0.04 under and HISS's 0.06 over (19, 12, 1 and 2% of G₀W₀'s gap). The correction for images puts its whole charge at the H, which by a model of two point charges lowers its level by about 0.02 eV.", "lab_check": "We found no measured thermodynamic level or formation energy of this defect in an amorphous film, so those and their trends with composition are unchecked. r²SCAN and HSE06 make H a shallow donor in crystalline ZnO, In₂O₃ and β-Ga₂O₃, as H or muonium is observed to be, while DD-PBE0 and HISS put its (+1/−1) level 0.3 eV under β-Ga₂O₃'s conduction edge. In dense amorphous InGaZnO₄ each method makes the lowest H⁺ stabler than the lowest H⁻ up to the conduction edge, in all eight cells, and in HSE06 no neutral atom was stable at any of 58 sites, as measured carriers and muons imply. A hydroxyl beside two trapped electrons, which was searched after that check, is stabler than the cell's lowest H⁺ at the edge in one of them in DD-PBE0 and HISS, and in none in r²SCAN or HSE06. With no bar set, H⁻'s filled level there (at the 50 or so sites where it stood out from the valence band) was on average 27% shallower in HSE06 than a measured state that grows with H but may be OH's, and 3 to 6% deeper in HISS and DD-PBE0. Five of hydrogen's harmonic wavenumbers in crystalline ZnO and In₂O₃ were 5.3% from measured ones in r²SCAN (root mean square, with the stretches' anharmonicity taken out), which just misses our bar of 5%. HSE06's gap of amorphous InGaZnO₄ is 21% under measured ones, and DD-PBE0's and HISS's are 8 to 9% over.", "cell": {"name": "cell 3", "atoms": "In60 Ga6 Zn6 O105", "side_Å": 13.24, "film's_density_g/cm³": 6.57, "defects_per_cm³": "4e+20"}, "table_in_r²SCAN": {"columns": "the O and its metals; and at its lowest minimum, H's distances to that O and to the next in Å, the furthest move of an atom of the film in Å, and the energy. Energies are in eV, over the table's lowest.", "rows": ["72 In3Ga 1.020 1.56 1.1 0.68", "73 In3Zn 1.022 1.47 0.9 0.49", "74 In3 0.971 2.26 1.0 0.75", "75 In2Ga 0.980 1.95 0.7 0.97", "76 In3 0.996 1.73 0.4 0.00", "77 In2Ga 1.042 1.48 1.0 0.82", "78 In3 1.044 1.55 0.7 0.56", "79 In3Zn 0.987 1.87 0.5 1.57", "80 In2Ga2 0.972 2.05 0.2 1.11", "81 In4 0.974 2.31 1.1 0.16", "82 In3Zn 0.992 1.74 0.7 0.61", "83 In3Zn 1.005 1.61 0.4 0.96", "84 In4 0.986 1.79 0.3 1.41", "85 In4 0.974 2.17 0.5 0.70", "86 In2Ga 1.018 1.50 0.6 0.85", "87 In4 0.975 2.23 0.5 0.93", "88 In3Ga 1.001 1.66 0.6 1.21", "89 In3 0.973 2.16 0.2 0.35", "90 In4 1.008 1.60 0.8 0.59", "91 In4 0.976 1.74 1.0 1.25", "92 In3Ga 1.019 1.54 0.4 1.44", "93 In3Ga 0.996 1.71 1.0 0.43", "94 In3Ga 0.979 1.90 0.6 0.48", "95 In4 0.991 1.88 0.9 1.54", "96 In3Ga 0.975 2.00 0.4 1.00", "97 In4 0.976 2.24 1.0 0.93", "98 In3Zn 1.039 1.48 0.6 0.97", "100 In4 1.053 1.46 0.6 0.67", "101 In3 0.998 1.77 0.6 0.81", "102 In2GaZn 0.988 1.75 0.5 0.76", "104 In3Ga 0.992 1.65 0.9 1.27", "105 In4 0.993 1.75 0.6 0.96", "106 In4 1.056 1.50 0.4 1.13", "107 In3Ga 0.984 1.75 1.0 0.62", "108 In3 1.039 1.58 0.5 0.64", "109 In4 0.983 1.93 0.6 1.07", "110 In2Zn2 0.997 1.64 0.8 0.80", "111 In3Zn 1.025 1.51 0.6 0.94", "112 In3Zn 1.009 1.63 0.4 1.12", "113 In2Ga 0.975 2.15 0.6 0.40", "114 In3 0.987 1.73 0.7 0.39", "116 In3Ga 0.986 1.77 0.8 0.58", "117 In2Zn2 0.994 1.75 1.4 0.52", "118 In3 0.968 2.30 0.3 0.73", "119 In4 1.025 1.50 0.9 0.65", "120 In4 0.977 2.07 0.8 1.33", "121 In3Ga 1.008 1.60 1.0 0.97", "122 In3Ga 1.000 1.60 0.4 0.38", "123 In4 1.028 1.48 1.1 0.62", "124 In2Ga 0.985 1.97 0.3 0.76", "125 In3 0.989 1.93 0.6 1.03", "126 In3Zn 1.042 1.54 0.8 1.03", "127 In3Zn 1.043 1.46 0.6 0.59", "128 In3 0.972 2.30 0.2 0.40", "129 In4 0.965 2.48 1.4 0.67", "130 In3Ga 0.989 1.91 0.5 1.82", "131 In2GaZn 0.986 1.79 1.4 0.75", "132 In3Zn 1.008 1.61 0.5 0.48", "133 In4 0.981 1.85 0.8 1.37", "134 In3Ga 1.038 1.43 0.9 0.14", "135 In4 1.022 1.54 0.9 0.76", "136 In4 1.004 1.69 0.6 1.08", "137 In3Ga 1.022 1.48 0.4 0.60", "139 In4 0.988 1.96 1.2 0.56", "140 In3 1.002 1.74 0.7 0.10", "141 In3Zn 1.013 1.61 0.5 0.97", "142 In4 1.020 1.53 0.5 0.64", "143 In3 1.011 1.73 0.3 1.04", "144 In4 0.988 1.74 0.6 0.33", "145 In4 0.993 1.78 0.5 0.33", "146 In3 0.975 2.19 0.3 0.55", "147 In3 0.981 2.02 0.6 0.82", "148 In3 0.971 2.42 0.6 0.71", "149 In2Zn 0.973 2.20 0.5 1.08", "150 In3Zn 0.998 1.75 0.6 0.65", "151 In3Ga 0.982 1.96 0.9 1.33", "152 In3 1.018 1.58 1.1 0.64", "153 In3Zn 1.012 1.62 0.7 1.01", "154 In3Ga 1.020 1.55 0.6 0.59", "155 In4 0.971 2.42 0.6 0.95", "156 In3Zn 1.014 1.55 0.6 1.20", "157 In3Zn 1.014 1.59 0.4 0.71", "158 In3 0.976 2.06 0.5 0.96", "159 In3 0.988 1.92 0.6 0.96", "160 In3Zn 0.968 2.47 0.7 1.47", "161 In3Zn 0.980 1.71 0.4 1.00", "162 In4 0.991 1.85 0.7 1.29", "163 In4 0.983 1.86 0.4 1.05", "164 In2Zn 1.004 1.66 0.4 0.55", "165 In4 1.015 1.64 1.2 1.63", "166 In4 0.982 1.95 0.5 1.35", "167 In4 0.969 2.41 1.4 0.59", "168 InGa2 1.006 1.71 0.6 1.15", "169 In4 0.976 2.47 0.8 1.39", "170 In3Ga 1.024 1.53 0.2 1.59", "171 In4 1.003 1.60 0.3 0.64", "172 In3Zn 1.048 1.51 0.9 0.81", "173 In3 0.969 2.07 0.5 0.89", "174 In4 1.002 1.71 0.7 1.18", "175 In3Ga 0.975 2.08 0.4 1.22", "176 In2Zn 1.004 1.63 0.4 0.18"], "mean_eV": 0.85, "standard_deviation_eV": 0.37, "mean_by_metals_eV": {"In2Zn": "0.60 at 3 sites", "In3": "0.65 at 19 sites", "In2Ga": "0.76 at 5 sites", "In3Ga": "0.91 at 18 sites", "In3Zn": "0.92 at 18 sites", "In4": "0.93 at 32 sites"}}, "O_on_which_no_minimum_was_kept": {"In4": 2, "In2Ga2": 1, "In3": 1}, "cell's_gap_eV": {"r²SCAN": 0.88, "HSE06": 1.93, "DD-PBE0": 2.62, "HISS": 2.84, "HSE06, relaxed": 2.02}, "lowest_at_charge_+1": [{"site": "O 76 (In3)", "its_metals_in_the_perfect_film_(and_how_many_O_each_has)": "In at 2.05 Å (6 O), In at 2.15 Å (5 O), In at 2.21 Å (6 O)", "hydrogen_is": "a hydroxyl", "hydrogen": [{"nearest_O_Å": 0.996, "next_O_Å": 1.73, "between_those_O_Å": 2.65, "nearest_O's_metals": "In at 2.16 Å (6 O), In at 2.33 Å (5 O), In at 2.59 Å (6 O)", "Bader_charge_e": 0.61}], "H's_wavenumbers_cm⁻¹": [3133, 1217, 805], "film's_change": {"furthest_move": "O by 0.39 Å"}, "atoms_within_3.5_Å_xyz": "H 0.00 0.00 0.00; O 0.11 -0.95 0.28; O 0.63 1.59 -0.29; In 1.57 -1.43 -1.25; O -2.30 0.63 0.84; In -1.39 -0.75 2.04; In 2.52 1.16 0.84; O 0.74 -0.08 -2.83; In 0.21 1.95 -2.31; O -2.08 -1.40 -1.85; In -1.30 -2.92 -0.64; O 3.34 -0.42 -0.44; In -3.30 -0.15 -0.79; In 0.07 3.34 0.78", "formation_energy_eV": {"r²SCAN": -1.75, "HSE06": -1.64, "DD-PBE0": -1.34, "HISS": -1.32, "HSE06, relaxed": -1.59}}, {"site": "O 140 (In3)", "its_metals_in_the_perfect_film_(and_how_many_O_each_has)": "In at 2.08 Å (5 O), In at 2.10 Å (6 O), In at 2.19 Å (6 O)", "hydrogen_is": "a hydroxyl", "hydrogen": [{"nearest_O_Å": 1.001, "next_O_Å": 1.75, "between_those_O_Å": 2.69, "nearest_O's_metals": "In at 2.17 Å (5 O), In at 2.32 Å (6 O), In at 2.34 Å (6 O)", "Bader_charge_e": 0.62}], "H's_wavenumbers_cm⁻¹": [3037, 1151, 942], "film's_change": {"furthest_move": "In by 0.71 Å", "move_over_0.5_Å": "1 In", "bonds_broken": "1 In–O", "bonds_made": "1 In–O"}, "atoms_within_3.5_Å_xyz": "H 0.00 0.00 0.00; O 0.46 0.87 -0.17; O -0.06 -1.71 0.33; O -2.36 0.04 0.94; In 0.18 1.38 -2.26; In 2.46 0.56 0.96; In 1.42 -2.05 -1.10; In -1.38 -1.38 2.07; O 0.64 -0.66 -2.71; In -0.08 2.83 0.99; O 1.31 1.76 2.32; O 3.24 -1.03 -0.31; O -2.17 -2.00 -1.78", "formation_energy_eV": {"r²SCAN": -1.65, "HSE06": -1.51, "DD-PBE0": -1.21, "HISS": -1.13, "HSE06, relaxed": -1.44}}], "lowest_H⁻_at_charge_−1,_from_170_starts": [{"hydrogen_is": "H on metal", "hydrogen": [{"nearest_O_Å": 2.724, "its_metals": "In at 1.82 Å (5 O), In at 1.93 Å (5 O)", "Bader_charge_e": -0.42}], "H's_wavenumbers_cm⁻¹": [1608, 823, 552], "film's_change": {"furthest_move": "O by 2.31 Å", "move_over_0.5_Å": "3 O and 1 Zn", "bonds_broken": "5 In–O and 2 Zn–O", "bonds_made": "5 In–O and 1 Zn–O"}, "atoms_within_3.5_Å_xyz": "H 0.00 0.00 0.00; In -0.80 1.61 0.26; In 1.46 -1.12 0.58; O 0.38 -0.82 -2.57; O 0.88 2.05 1.71; O 0.17 -2.84 -0.05; O -2.30 -1.71 -0.09; O 0.58 -1.21 2.53; In -1.08 -1.96 -1.82; O -0.64 2.12 -1.93; O 2.78 -0.81 -1.04; O -2.90 1.24 0.07; O -1.87 0.70 2.48; O 2.87 0.36 1.52", "formation_energy_eV": {"r²SCAN": 0.91, "HSE06": 0.87, "DD-PBE0": 0.57, "HISS": 0.49, "HSE06, relaxed": 0.84}}, {"hydrogen_is": "H on metal", "hydrogen": [{"nearest_O_Å": 2.273, "its_metals": "In at 1.72 Å (4 O), Zn at 1.83 Å (4 O)", "Bader_charge_e": -0.36}], "H's_wavenumbers_cm⁻¹": [1761, 890, 647], "film's_change": {"furthest_move": "O by 0.89 Å", "move_over_0.5_Å": "4 O", "bonds_broken": "2 In–O", "bonds_made": "2 In–O"}, "atoms_within_3.5_Å_xyz": "H 0.00 0.00 0.00; In -0.71 -1.34 0.81; Zn -0.87 0.65 -1.48; O 0.48 -0.59 -2.14; In 2.19 0.11 -1.14; O -0.59 0.39 2.37; O -0.43 2.43 -0.34; O 2.52 0.68 0.94; O -2.71 -0.20 -1.05; In -1.19 2.28 1.57; O 2.44 -1.78 -0.09; In 1.35 0.97 2.71; O -0.80 -3.26 -0.23; O 0.10 -2.54 2.35", "formation_energy_eV": {"r²SCAN": 1.36, "HSE06": 1.26, "DD-PBE0": 0.96, "HISS": 0.93, "HSE06, relaxed": 1.22}}], "level_(+1/−1)_with_H⁻_alone_at_−1,_from_the_conduction_edge_eV": {"r²SCAN": 1.33, "HSE06": 1.26, "DD-PBE0": 0.95, "HISS": 0.9, "HSE06, relaxed": 1.22}, "methods_agree_on_its_sign": true, "lowest_hydroxyls_beside_two_trapped_electrons_at_charge_−1,_from_378_starts": [{"hydrogen_is": "a hydroxyl", "hydrogen": [{"nearest_O_Å": 0.987, "next_O_Å": 1.69, "between_those_O_Å": 2.65, "nearest_O's_metals": "Zn at 2.09 Å (5 O), In at 2.16 Å (6 O), In at 2.30 Å (4 O)", "Bader_charge_e": 0.61}], "trapped_electrons": {"of_the_highest_filled_level": "In with 4 O has 21% (and gains 0.54 e), In with 5 O has 14% (and gains 0.42 e)", "closest_of_those_metals": "In–In at 2.91 Å, against 3.47 in the perfect film"}, "H's_wavenumbers_cm⁻¹": [3230, 1122, 826], "film's_change": {"furthest_move": "O by 1.63 Å", "move_over_0.5_Å": "1 O and 1 Zn", "bonds_broken": "1 In–O and 2 Zn–O", "bonds_made": "2 Zn–O"}, "atoms_within_3.5_Å_xyz": "H 0.00 0.00 0.00; O 0.26 -0.08 -0.95; O 0.01 0.20 1.67; In 2.00 0.22 1.58; In 1.64 1.47 -1.51; O -2.07 1.72 0.07; Zn 1.75 -1.44 -1.46; O 0.64 2.71 0.04; O 0.72 -2.69 -0.29; In -2.65 -0.08 0.93; In -1.43 -0.78 -2.35; In -0.86 2.34 1.72; O -2.42 -1.77 -0.55; O 3.01 0.75 -0.07; O -1.95 -1.74 2.18; Ga -0.75 -0.55 3.33", "formation_energy_eV": {"r²SCAN": 0.81, "HSE06": 0.69, "DD-PBE0": 0.4, "HISS": 0.48, "HSE06, relaxed": 0.63}, "notes": ["Here, in r²SCAN, the highest filled level lies over the conduction edge or within 0.3 eV of it, so in a larger cell the band may take its electrons."]}, {"hydrogen_is": "a hydroxyl", "hydrogen": [{"nearest_O_Å": 0.97, "next_O_Å": 2.1, "between_those_O_Å": 2.73, "nearest_O's_metals": "In at 2.16 Å (6 O), In at 2.34 Å (5 O), In at 2.45 Å (6 O)", "Bader_charge_e": 0.57}], "trapped_electrons": {"of_the_highest_filled_level": "Zn with 2 O has 19% (and gains 0.48 e), In with 4 O has 18% (and gains 0.59 e)", "closest_of_those_metals": "Zn–In at 2.57 Å, against 3.54 in the perfect film"}, "H's_wavenumbers_cm⁻¹": [3671, 920, 653], "film's_change": {"furthest_move": "O by 1.24 Å", "move_over_0.5_Å": "4 O, 1 Zn and 1 In", "bonds_broken": "4 In–O and 3 Zn–O", "bonds_made": "5 In–O"}, "atoms_within_3.5_Å_xyz": "H 0.00 0.00 0.00; O -0.51 0.50 -0.65; O -0.69 -0.23 1.96; In 0.83 0.47 -2.35; In -2.14 0.99 0.95; O 1.96 -1.18 -1.36; Zn -0.88 -2.12 1.60; Zn 1.02 0.74 2.51; O 2.15 1.43 1.19; O -1.18 -2.57 -0.30; In -2.01 -1.14 -1.70; O -0.25 -1.39 -2.88; In 3.26 -0.06 -0.05; In 0.65 -2.84 -1.54; O -3.28 -0.26 -0.28; O 2.60 1.44 -1.51", "formation_energy_eV": {"r²SCAN": 0.77, "HSE06": 0.7, "DD-PBE0": 0.39, "HISS": 0.49, "HSE06, relaxed": 0.67}, "notes": ["Here, in r²SCAN, the highest filled level lies over the conduction edge or within 0.3 eV of it, so in a larger cell the band may take its electrons.", "The film doesn't go back once this form is undone, but in r²SCAN stays 0.22 eV over where it began, which could hide a gain of its own."]}, {"hydrogen_is": "a hydroxyl", "hydrogen": [{"nearest_O_Å": 1.0, "next_O_Å": 1.67, "between_those_O_Å": 2.66, "nearest_O's_metals": "In at 2.15 Å (6 O), In at 2.18 Å (5 O)", "Bader_charge_e": 0.61}], "trapped_electrons": {"of_the_highest_filled_level": "In with 3 O has 29% (and gains 0.81 e), Ga with 5 O has 6% (and gains 0.17 e)", "closest_of_those_metals": "In–Ga at 2.91 Å, against 3.22 in the perfect film"}, "H's_wavenumbers_cm⁻¹": [2989, 1241, 962], "film's_change": {"furthest_move": "O by 2.59 Å", "move_over_0.5_Å": "2 O", "bonds_broken": "3 In–O and 1 Ga–O", "bonds_made": "2 In–O and 1 Zn–O"}, "atoms_within_3.5_Å_xyz": "H 0.00 0.00 0.00; O 0.65 -0.69 -0.32; O -1.22 0.88 0.72; O 1.40 1.91 0.71; In 2.32 0.57 -0.83; O -1.44 -0.11 -2.08; In -0.65 -1.91 -1.57; In -1.82 -0.90 1.60; Zn -2.26 1.31 -0.97; In -0.08 1.66 2.36; O -1.65 -2.70 0.21; In -0.14 1.00 -3.23; O 1.58 1.99 -2.24; O -1.11 2.60 -1.90; In 2.37 -0.74 2.33; In 0.63 3.32 -0.79", "formation_energy_eV": {"r²SCAN": 0.94, "HSE06": 0.74, "DD-PBE0": 0.45, "HISS": 0.52, "HSE06, relaxed": 0.71}, "notes": ["Here, in r²SCAN, the highest filled level lies over the conduction edge or within 0.3 eV of it, so in a larger cell the band may take its electrons.", "The film doesn't go back once this form is undone, but in r²SCAN stays 0.47 eV over where it began, which could hide a gain of its own."]}], "that_level_with_the_lower_of_H⁻_and_a_hydroxyl_beside_two_trapped_electrons_eV": {"r²SCAN": 1.26, "HSE06": 1.16, "DD-PBE0": 0.87, "HISS": 0.9, "HSE06, relaxed": 1.11}, "methods_agree_on_that_one's_sign": true, "note_on_it": "In r²SCAN it rests on a shallow trap, whose electrons the band may take in a larger cell.", "notes": ["The defect was undone at 70 minima of charge +1, and the film gained under 0.05 eV at each."], "run_times": ["rough r²SCAN relaxations of a search, in our DFT code, 182 runs (177 to 178 atoms): 142 to 3,068 s each on 4 vCPUs (AMD EPYC, Intel Xeon).", "r²SCAN single points at the search's sites, with the search for lower states, in our DFT code, 5 runs (178 atoms): 32 to 105 s each on one H200.", "r²SCAN relaxation and single point, in our DFT code, 10 runs (178 atoms): 12 to 25 s each on one H200.", "single points in HSE06, DD-PBE0, HISS, with the search for lower states, in our DFT code, 22 runs (177 to 178 atoms): 39 to 47 s each on one H200.", "HSE06 relaxation and single point, in our DFT code, 11 runs (177 to 178 atoms): 21 to 46 s each on one H200.", "r²SCAN relaxation and single point, in our DFT code, 7 runs (177 to 178 atoms): 192 to 427 s each on 8 vCPUs (AMD EPYC, Intel Xeon).", "rough r²SCAN relaxations of a search, in our DFT code (177 atoms): 65 s on 8 vCPUs (AMD EPYC).", "single points in r²SCAN, HSE06, DD-PBE0, HISS, with the search for lower states, in our DFT code (177 atoms): 129 s on one H200.", "single points in HSE06, with the search for lower states, in our DFT code (177 atoms): 39 s on one H200.", "the whole cell's rough r²SCAN force constants, by finite differences, in our DFT code, 18 runs (178 atoms): 136 to 234 s each on one H200.", "r²SCAN saddle search and single point, in our DFT code, 11 runs (178 atoms): 13 to 22 s each on one H200.", "HSE06 saddle search and single point, in our DFT code, 11 runs (178 atoms): 30 to 47 s each on one H200.", "the molecule H₂ in each method, in our DFT code (2 atoms): 65 s on one H200.", "r²SCAN force constants by finite differences, in our DFT code, 9 runs (178 atoms): 12 to 19 s each on one H200.", "single points in HSE06, DD-PBE0, HISS, with the search for lower states, in our DFT code, 3 runs (178 atoms): 42 to 63 s each on one H100.", "HSE06 relaxation and single point, in our DFT code, 3 runs (178 atoms): 25 to 28 s each on one H100.", "r²SCAN force constants by finite differences, in our DFT code, 3 runs (178 atoms): 430 to 1,154 s each on 8 vCPUs (AMD EPYC, Intel Xeon)."]}